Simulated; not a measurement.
{"formula": "CrNi5Al6", "space_group": "Cmmm", "property": "magnetic ground state among collinear orders", "method": {"name": "r²SCAN", "program": "dft", "known_error": "On metals of V to Ni other than oxides and halides in our tests, it told rightly whether a magnet has a net moment or is an antiferromagnet in 82 of 96, made strong magnets' net moments 14% too large on average, and gave moments to 13 of 22 that have no magnetic order. Its competing phases and elements may have used any of our builds. Put on one zero, their energies agreed within 0.13 meV per atom in nine of ten, but about one magnetic run in fifty ended in another state."}, "notes": ["The moments are spins alone, and a site's is that within a sphere whose radius is about 0.4 of its atom's shortest bond.", "A label such as Ni2 counts that element's sites, in the structure's order.", "r²SCAN puts the magnetic metals Cr, Fe and Co too low in energy beside many of their compounds, so one that has been made can seem unstable, most of all where that element is among its competing phases.", "Plain r²SCAN's moments in the antiferromagnetic metals that we tested were about right where the measured ones are large, but 1 to 2 μB too high where those are about 2 μB or less. Plain r²SCAN also gives moments, small or large, to many metals that have no magnetic order."], "caution": "Some of these results are doubtful; see the notes after them.", "values": {"magnetic_order": "antiferromagnetic", "kind_of_order_is_decided_in_this_method": false, "net_moment_μB_per_formula_unit": 0.0, "site_moments_μB": {"Cr": [3.03, -3.03], "Ni2": [0.24, -0.24]}, "list_of_orders": [{"order": "the ground state's order (spins opposed in none of the Cr–Cr pairs at 4.10 Å, all at 5.81 Å and none at 6.48 Å)", "energy_meV_per_magnetic_atom": -5.1}, {"order": "parallel spins", "energy_meV_per_magnetic_atom": 0}, {"order": "spins opposed in none of the Cr–Cr pairs at 4.10 Å, all at 5.81 Å and half at 6.48 Å", "energy_meV_per_magnetic_atom": 22}, {"order": "spins opposed in none of the Cr–Cr pairs at 4.10 Å, all at 5.81 Å and all at 6.48 Å", "energy_meV_per_magnetic_atom": 36}, {"order": "spins opposed in all of the Cr–Cr pairs at 4.10 Å, none at 5.81 Å and half at 6.48 Å", "energy_meV_per_magnetic_atom": 94}]}, "structure": {"cell": {"a": 4.109, "b": 12.355, "c": 5.773}, "sites": [["Cr", "2a", 0, 0, 0], ["Ni", "2d", 0, 0, 0.5], ["Ni", "4i", 0, 0.3398, 0], ["Ni", "4j", 0, 0.3331, 0.5], ["Al", "4l", 0, 0.5, 0.2652], ["Al", "8n", 0, 0.172, 0.2548]], "relaxed_in": "r²SCAN", "starting_structure": "a calculated one from the Alexandria database"}, "ground_state": {"method": "r²SCAN", "program": "dft", "energy_above_hull_meV_per_atom": 56}, "notes_on_the_results": {"notes": ["By their coarse meshes of k-points, the list's energies can be several meV off.", "The magnetic order is undecided, since the lowest states are too close to rank with confidence. One of them has a net moment of 3.8 μB per formula unit, and the values are for another. Spins are parallel out to 4.11 Å, and opposed in all of the Cr–Cr pairs at 5.77 Å and in none at 6.51 Å. The spins form alternating (001) layers, 5.8 Å apart.", "This is the lowest state found from seven collinear starts. The list's distances and energies, per Cr, are from rougher runs with fewer k-points, on the structure relaxed from parallel spins. With the two compared states relaxed and with the full k-points, this state lies 1.7 meV per Cr below parallel spins. The list leaves out further states, from +77 up."]}}